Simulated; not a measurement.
{"formula": "Pb3O2(SO4)", "space_group": "Cmcm", "property": "effective masses", "method": {"name": "r²SCAN+rVV10 without spin–orbit coupling or phonons, as the bare bands' conductivity masses, averaged over each edge's carriers at 300 K", "program": "The DFT code and BoltzTraP2 26.3.1"}, "notes": ["A carrier's mass is the harmonic mean over directions.", "The distance to the next band is the least at one k-point, among the states within 0.1 eV of the edge.", "Spin–orbit coupling on its heavy atoms can change the masses markedly.", "Coordinates of k are in the reciprocal axes of the conventional cell.", "The remaining notes are on the crystal's structure and ground state.", "The gap in r²SCAN+rVV10 is typically 20 to 30% too narrow, by our tests.", "With spin–orbit coupling a gap in r²SCAN+rVV10 is usually too narrow, so it needn't be nearer the real one than the gap without."], "caution": "Some of these results are doubtful; see the notes after them.", "values": {"electron_mass_mₑ": 0.84, "electron_masses_by_direction_mₑ": {"along a": 0.58, "along c": 0.77, "along b": 1.8}, "electron_density_of_states_mass_mₑ": 0.91, "effective_density_of_conduction_states_at_300_K_per_cm3": 2.2e+19, "conduction_bottom_at": "zone-boundary point k = (0, 1, 0)", "distance_to_the_next_conduction_band_eV": 0.21, "hole_mass_mₑ": 7.3, "hole_masses_by_direction_mₑ": {"along c": 4.1, "along b": 9.4, "along a": 16}, "hole_density_of_states_mass_mₑ": 12, "effective_density_of_valence_states_at_300_K_per_cm3": 1e+21, "valence_top_at": "near k = (0, 0, 0.33)", "distance_to_the_next_valence_band_eV": 0.0}, "structure": {"cell": {"a": 10.247, "b": 11.634, "c": 5.872}, "sites": [["Pb", "4c", 0, 0.1067, 0.25], ["Pb", "8g", 0.2439, 0.3949, 0.25], ["S", "4c", 0, 0.6363, 0.25], ["O", "8e", 0.1418, 0, 0], ["O", "8f", 0, 0.2922, 0.5434], ["O", "8g", 0.1197, 0.5635, 0.25]], "relaxed_in": "r²SCAN+rVV10", "starting_structure": "a calculated one from the Materials Project"}, "ground_state": {"method": "r²SCAN+rVV10", "program": "dft", "energy_above_hull_meV_per_atom": 49, "magnetic_order": "none"}, "notes_on_the_results": {"notes": ["The remaining notes are on the crystal's structure and ground state.", "Another structure of this formula, a measured one (COD 8103588) in space group P2_1/m, lies 44 meV per atom below the crystal."], "on_the_method": {"known_error": "We have no test on bands as narrow as its holes', whose masses depend strongly on the functional, and whose real carriers often hop as small polarons."}}, "run_times": {"this_property": ["r²SCAN+rVV10 single point with band energies, 6 runs (20 atoms, 32 k-points): from 9 s (bands at 33 k-points) to 27 s (bands at 320 k-points) on 16 vCPUs (AMD EPYC), summing to 1.9 min.", "r²SCAN+rVV10 single point with band energies (20 atoms, 32 k-points, bands at 1 k-point): 11 s on 4 vCPUs (AMD EPYC).", "BoltzTraP2, band interpolation and Boltzmann transport (20 atoms, 4 bands, 694 irreducible k-points): 14 s on 4 vCPUs (Intel Xeon).", "Together these used 31 vCPU-minutes."]}}